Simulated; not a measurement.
{"formula": "Bi3AlO6", "space_group": "Cmc2_1", "property": "Seebeck coefficient against doping and temperature", "of": {"carriers": "electrons"}, "method": {"name": "Boltzmann equation at a constant relaxation time, on HSE06's bands with spin–orbit coupling, as our own script fitted them to its levels and r²SCAN's", "program": "The DFT code and BoltzTraP2 26.3.1", "known_error": "In our only tests with gaps over 1 eV in r²SCAN, on three oxides and TiCoSb, whose gaps reach 2.2 eV, it fell short of all 14 measured coefficients, typically by a third."}, "notes": ["BoltzTraP2 interpolated the bands from 231 k-points that symmetry leaves distinct, and misses further points near the edges by about 2 meV.", "Each mass is that of one parabolic band with as many electrons and the same conductivity or Seebeck coefficient.", "The values without an axis are for grains of all orientations side by side.", "While one sign of carrier conducts, the coefficient depends on how the relaxation time changes with energy, and not on its length. The second set of values has scattering in proportion to the density of states, which in doped crystals missed measurements by more, nearly always falling short, and sometimes had the wrong sign.", "The highest power factor is sought among the dopings of 10¹⁷ to 10²¹ per cm³ that give the coefficient the carriers' own sign, and leave the Fermi level within 0.5 eV of the gap.", "Doping only moves the Fermi level in the static crystal's bands, which is crude at 10²¹ per cm³. Phonon drag and polarons are left out, and whether the crystal can be so doped or so heated isn't calculated.", "The remaining notes are on the crystal's structure and ground state.", "With spin–orbit coupling a gap in r²SCAN is usually too narrow, so it needn't be nearer the real one than the gap without."], "structure": {"cell": {"a": 9.379, "b": 11.699, "c": 5.453}, "sites": [["Bi", "4a", 0, 0.1037, 0], ["Bi", "8b", 0.1919, 0.3851, -0.0128], ["Al", "4a", 0, 0.3031, 0.5456], ["O", "4a", 0, 0.2757, 0.2301], ["O", "4a", 0, 0.4387, 0.6906], ["O", "8b", 0.1574, 0.246, 0.6874], ["O", "8b", 0.1538, 0.028, 0.2507]], "relaxed_in": "r²SCAN", "starting_structure": "a calculated one from the Alexandria database"}, "values": {"net_doping_per_cm3": [1e+18, 1e+19, 1e+20, 1e+21], "seebeck_coefficient_microvolt_per_K": {"300 K": [-609, -412, -218, -51], "600 K": [-680, -482, -285, -98], "900 K": [-720, -522, -324, -133]}, "seebeck_coefficient_with_scattering_by_density_of_states_microvolt_per_K": {"300 K": [-552, -355, -169, -47], "600 K": [-648, -450, -256, -91], "900 K": [-698, -500, -303, -121]}, "seebeck_coefficient_by_axis_microvolt_per_K": {"a": {"300 K": [-602, -404, -208, -34], "600 K": [-670, -471, -274, -99], "900 K": [-722, -524, -328, -151]}, "b": {"300 K": [-601, -403, -212, -39], "600 K": [-666, -468, -270, -74], "900 K": [-697, -499, -300, -102]}, "c": {"300 K": [-655, -457, -263, -89], "600 K": [-726, -528, -330, -132], "900 K": [-754, -556, -357, -154]}}, "conductivity_over_relaxation_time_1e18_per_ohm_m_s": {"300 K": [0.019, 0.19, 1.8, 12], "600 K": [0.014, 0.14, 1.4, 11], "900 K": [0.012, 0.12, 1.1, 9.6]}, "conductivity_over_relaxation_time_by_axis_1e18_per_ohm_m_s": {"a": {"300 K": [0.02, 0.2, 1.9, 9.9], "600 K": [0.013, 0.13, 1.3, 8.9], "900 K": [0.011, 0.11, 1.0, 8.6]}, "b": {"300 K": [0.029, 0.29, 2.7, 17], "600 K": [0.02, 0.2, 1.9, 13], "900 K": [0.015, 0.15, 1.5, 11]}, "c": {"300 K": [0.0086, 0.086, 0.89, 9.7], "600 K": [0.0093, 0.093, 0.94, 9.7], "900 K": [0.0093, 0.093, 0.93, 9.2]}}, "fermi_level_above_the_conduction_band_bottom_eV": {"300 K": [-0.12, -0.06, 0.0, 0.12], "600 K": [-0.3, -0.18, -0.06, 0.1], "900 K": [-0.5, -0.32, -0.14, 0.08]}, "conductivity_mass_in_electron_masses": {"300 K": [1.5, 1.5, 1.5, 2.3], "600 K": [2.0, 2.0, 2.0, 2.6], "900 K": [2.4, 2.4, 2.5, 2.9]}, "seebeck_mass_in_electron_masses": {"300 K": [2.5, 2.5, 2.4, 1.7], "600 K": [2.1, 2.1, 2.1, 1.8], "900 K": [1.9, 1.9, 1.9, 1.7]}, "highest_power_factor_over_relaxation_time_1e10_W_per_m_K2_s": {"300 K": 9.3, "600 K": 15, "900 K": 19}, "doping_at_that_power_factor_per_cm3": {"300 K": 2e+20, "600 K": 3e+20, "900 K": 5e+20}, "seebeck_coefficient_at_that_power_factor_microvolt_per_K": {"300 K": -170, "600 K": -182, "900 K": -182}, "gap_of_these_bands_eV": 3.12}, "ground_state": {"method": "r²SCAN", "program": "dft", "energy_above_hull_meV_per_atom": 85, "magnetic_order": "none"}, "notes_on_the_results": {"notes": ["The bands are r²SCAN's, corrected by a fit to HSE06's own levels at 38 k-points. Near the edges the fit misses a point that is left out of it by about 5 meV, on average.", "The bands have a gap of 3.12 eV, against a gap of 2.51 eV in r²SCAN with spin–orbit coupling.", "Within 0.3 eV of their bottom, the conduction bands have minima at a point near k = (0.67, 0, 0.03) (2 valleys, in one spin–orbit branch), at a point near k = (0, 0.5, 0) (2 valleys, in one spin–orbit branch, 0.01 eV higher) and at the zone-boundary point k = (0, 0, 0.5) (one valley, in one spin–orbit branch, 0.26 eV higher). Here k is in the reciprocal axes of the conventional cell. Valleys with a barrier of under 15 meV between them count as one. Where the coupling parts the spins, a valley that is named for a point may lie beside it.", "The remaining notes are on the crystal's structure and ground state.", "Without spin–orbit coupling, a wide gap in r²SCAN of an oxide of Bi is typically within about 10% of the measured edge of absorption."]}, "run_times": {"this_property": ["r²SCAN+SOC single point with band energies, 8 runs (20 atoms, 32 k-points): from 18 s (bands at 4 k-points) to 64 s (bands at 61 k-points) on 16 vCPUs (AMD EPYC), summing to 5.4 min.", "Gaussian-process model of a hybrid's correction to the bands, 3 runs: 2 s each on 4 vCPUs (AMD EPYC), summing to 6 s.", "HSE06+SOC single point with band energies, 5 runs (20 atoms, 3×3×3 k-mesh, bands at 6 k-points, light settings): 1.9 to 2.1 min each on 32 vCPUs (AMD EPYC), summing to 9.9 min.", "BoltzTraP2, band interpolation and Boltzmann transport (20 atoms, 20 bands, 231 irreducible k-points): 8 s on 4 vCPUs (AMD EPYC).", "BoltzTraP2, band interpolation and search for valleys (20 atoms, 20 bands, 231 irreducible k-points): 4 s on 4 vCPUs (AMD EPYC).", "Together these used 6.7 vCPU-hours."]}}